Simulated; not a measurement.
{"title": "On bare rutile SnO₂(110), one Sn atom takes 1 hfac", "sort": "removal by an acid", "process": "A model of a step in thermal atomic layer etching. Materials and reagents are varied systematically, so this pair needn't be a known or workable etch.", "surface": "bare rutile SnO₂(110). The reacting atom is one of the top Sn atoms, chosen for its low coordination. It starts with 5 O as neighbours.", "notation": "Each energy is that of its equation's right side less the left, so it's negative where energy is released. What isn't in square brackets is a gas. hfac is hexafluoroacetylacetonate.", "series": [{"series": "On oxides, a metal atom takes 1 hfac", "what_changes": "the surface", "here": "bare rutile SnO₂(110)"}, {"series": "On the (110) face of a rutile dioxide, a metal atom takes 1 hfac", "what_changes": "the compound", "here": "SnO₂"}, {"series": "On bare rutile SnO₂(110), one Sn atom takes 1 of an anionic ligand", "what_changes": "the ligand", "here": "hfac"}, {"series": "On bare rutile SnO₂(110), one Sn atom takes one hfac after another", "what_changes": "their number", "here": 1}], "method": {"slab": "The slab was cut from the bulk crystal, with 4 trilayers, of which the lowest 2 are held. Its back is bare and relaxed. For this record DFT relaxed all but the 72 held atoms of the slab's 144 (Sn₄₈O₉₆), in a periodic cell of 11.71 by 11.71 Å at 70° (1.29 nm²) that is 32.5 Å high.", "dft": "Plane-wave PAW DFT in our DFT code, with a cutoff of 570 eV (around which the plane waves fade out), the Γ point alone, Gaussian smearing of 0.02 eV and a dipole correction. Each gas is one molecule in a box, at the same cutoff. Structures were converged on r²SCAN+rVV10's own forces, to 0.03 eV/Å unless a doubt says otherwise, by our optimiser, in which a learned potential only chooses the next point. Each energy is then a single point with a search for lower electronic states, magnetic ones included. The values in HSE06-D3(BJ), rev-vdW-DF2, RPBE and ωB97M-V are such single points on r²SCAN+rVV10's structures, and not those methods' own minima or saddles. RPBE has no dispersion term, so can put a state that dispersion binds, as it does a large adsorbed molecule, far too high.", "search": "Each changed surface was searched with the potential PET-MAD-S 1.6, learned from r²SCAN without spin, with D3(BJ) added, in 432 relaxations from random starts, short hot dynamics, ligands placed anew, hops of anions and hops of protons. Only forms in which every ligand is whole and bonded to the reacting atom, and no other metal atom has moved by over 1.6 Å, were counted. Those counts include a deeper search, from new starts and with more moves of anions, for the surface with 1 hfac on its Sn atom and 1 H on its O atoms. Molecules' shapes and spins were searched with the learned potential OrbMol-v2. DFT relaxed the lowest one or few of each, and its own lowest is given. A lower form may exist."}, "known_errors": ["This sort missed our check against whether acetylacetone etches oxide powders continuously, a little or not at all, which tests only an order. Over 9 cases, the energy of an atom's whole removal from one flat face in r²SCAN+rVV10 put 7 of 20 like pairs (35%) in the measured order, where the mark was 75% and chance gives 50%. So these energies alone don't tell which oxides an acid etches. No other acid was tested. Split afterwards, 4 of 6 pairs of one valence were right, but only 3 of the other 14. The likely reason is that these energies lack the entropy of the gas that is used up, and so favour a metal that takes more ligands.", "A search with twice the effort and another seed led DFT to a form of one of the changed surfaces over 0.1 eV lower in 11 of 46 repeated cases (by up to 1.33 eV). Those repeats were made without any deeper search. On halides, slabs with 1.5 to 2.1 times the atoms changed 12 cases' energies by 0.076 eV on average (2.1% of their mean size), and by at most 0.22. VASP, on the same structures and where it found the same total moments, changed 26 cases' energies by 0.035 eV on average (1.3% of their mean size), and by at most 0.18. A finer k-mesh changed 24 cases' energies by 0.007 eV on average (0.2% of their mean size), and by at most 0.08.", "With two or more ligands on the atom, one search alone can miss a far lower form. ", "Molecules and crystals passed our check of the changes between like cases, against measured or tabulated enthalpies, which include the vibrations that these energies lack. r²SCAN+rVV10's mean errors, with their shares of the enthalpies' mean size, were 0.17 eV (5%) for 19 sublimations of halides, 0.10 eV (9%) for 13 gaseous dimers and adducts, 0.31 eV (33%) for 9 gas reactions that each exchange two to four F for Cl (half of it from InF₃ alone) and 0.33 eV (35%) for 4 reactions that form gaseous acetylacetonates. In the first two groups its values mostly lie above the enthalpies. On r²SCAN+rVV10's structures the four shares were 4, 8, 50 and 52% in HSE06-D3(BJ); 11, 10, 39 and 46% in rev-vdW-DF2; 43, 42, 41 and 53% in RPBE; 4, 5, 35 and 24% in ωB97M-V.", "Energies are electronic ones, extrapolated to no smearing, with no zero-point, thermal or entropy terms and no spin–orbit coupling. They hold for this slab and coverage, and the slab's size wasn't varied for this case.", "These are differences between minima. No barrier was calculated, nor any decomposition of the ligands, and each gas is the one written molecule, though some would condense or form larger ones."], "doubts": ["Binding on this face changes with the number of layers. On the bare slab, split water is bound about 0.1 eV (6%) more weakly than with five or six."], "values": [{"quantity": "energy to take up the last ligand from its acid", "definition": "[the starting surface] + Hhfac → [the surface with 1 hfac on its Sn atom and 1 H on its O atoms]", "eV": {"r²SCAN+rVV10": -3.24, "HSE06-D3(BJ)": -3.05, "rev-vdW-DF2": -2.51, "RPBE": -0.92, "ωB97M-V": -3.42}, "agreement": "The 4 methods with dispersion agree on the sign, and span 0.91 eV, or 28% of r²SCAN+rVV10's value. RPBE, without dispersion, has the same sign as r²SCAN+rVV10."}], "states": {"about": "All of these are r²SCAN+rVV10's, unless a key names another method. An atom's number is its place in the cell, and a bonded neighbour is any atom within about 1.3 times the sum of the covalent radii. A slab's gap and edges are those of the whole thin slab at its k-points, surface states and underside included, so they aren't the material's own. The dipole is the whole cell's, and is positive where its positive end is on top. Numbers differ from state to state. Positions are those of the reacting atom, its ligands and their bonded neighbours, or of the atoms around a vacancy, with the vacuum along +z.", "each": [{"state": "the starting surface", "formula": "Sn₄₈O₉₆", "bonded_neighbours_Å": {"Sn116": "O104 1.98, O127 2.05, O128 2.05, O134 2.05, O133 2.05"}, "bonds_that_tie_it_to_the_surface_Å": {"Sn116": [1.98, 2.05, 2.05, 2.05, 2.05]}, "bader_charges_e": {"Sn116": 2.53}, "gap_eV": {"r²SCAN+rVV10": 1.44, "HSE06-D3(BJ)": 2.43}, "band_edges_from_the_vacuum_eV": {"r²SCAN+rVV10": {"highest_filled": -7.84, "lowest_empty": -6.4}, "HSE06-D3(BJ)": {"highest_filled": -8.65, "lowest_empty": -6.22}}, "dipole_e_Å": -0.02, "positions_Å": "O104 12.41 4.58 15.33; Sn116 12.40 4.58 17.31; O127 10.38 4.69 17.60; O128 13.00 6.52 17.60; O133 11.81 2.64 17.60; O134 14.43 4.48 17.60"}, {"state": "the surface with 1 hfac on its Sn atom and 1 H on its O atoms", "formula": "Sn₄₈C₅H₂O₉₈F₆", "other_starts_relaxed_by_dft_lie_higher_by_eV": [0.04, 0.21], "bonded_neighbours_Å": {"Sn116": "O127 2.04, O104 2.05, O134 2.06, O133 2.06, O128 2.08, O145 2.10", "H159": "O139 0.97"}, "bonds_that_tie_it_to_the_surface_Å": {"Sn116": [2.04, 2.05, 2.06, 2.06, 2.08]}, "ligands'_bonds_to_metal_atoms_Å": ["hfac: O145–Sn116 2.10, O157–Sn115 2.11"], "rise_from_its_starting_place_Å": 0.12, "bader_charges_e": {"Sn116": 2.63, "O145": -1.24, "O157": -1.26, "sum over the ligands": -0.76}, "gap_eV": {"r²SCAN+rVV10": 1.49, "HSE06-D3(BJ)": 2.25}, "band_edges_from_the_vacuum_eV": {"r²SCAN+rVV10": {"highest_filled": -7.48, "lowest_empty": -5.99}, "HSE06-D3(BJ)": {"highest_filled": -8.04, "lowest_empty": -5.79}}, "dipole_e_Å": 0.25, "positions_Å": "O104 12.43 4.59 15.38; Sn115 9.78 2.77 17.41; Sn116 12.40 4.58 17.43; O127 10.36 4.72 17.41; O128 13.02 6.56 17.50; O133 11.83 2.60 17.40; O134 14.46 4.49 17.55; O139 11.70 0.01 18.88; O145 12.30 4.56 19.53; C146 11.56 5.09 20.41; C147 12.27 6.17 21.25; F148 13.17 6.84 20.53; F149 12.94 5.55 22.25; F150 11.43 7.04 21.81; C151 10.29 4.71 20.83; C152 9.60 3.59 20.40; C153 8.35 3.18 21.21; F154 8.74 2.34 22.18; F155 7.73 4.21 21.78; F156 7.48 2.53 20.44; O157 9.94 2.74 19.51; H158 9.84 5.30 21.61; H159 11.35 0.52 19.63"}, {"state": "Hhfac", "formula": "C₅H₂O₂F₆", "bonded_neighbours_Å": {"H1": "O14 1.01"}, "bader_charges_e": {"H1": 0.65, "O14": -1.16}}]}, "run_times": ["r²SCAN+rVV10 relaxation in our DFT code, with the learned potential PET-MAD choosing the steps, 4 runs (144 to 159 atoms): 77 to 697 s each on 16 vCPUs (AMD EPYC, Intel Xeon).", "r²SCAN+rVV10 single point in our DFT code, with a search for lower electronic states, 4 runs (144 to 159 atoms): 75 to 210 s each on 16 vCPUs (AMD EPYC, Intel Xeon).", "search for low forms with the learned potential PET-MAD and D3(BJ), 4 runs (147 to 159 atoms): 1,100 to 3,445 s each on 16 vCPUs (AMD EPYC, Intel Xeon).", "search for low forms with the learned potential PET-MAD and D3(BJ) (144 atoms): 1,638 s on 32 vCPUs (Intel Xeon).", "rev-vdW-DF2 single point in our DFT code, with a search for lower electronic states, 2 runs (144 to 159 atoms): 55 to 76 s each on 16 vCPUs (AMD EPYC).", "RPBE single point in our DFT code, with a search for lower electronic states, 2 runs (144 to 159 atoms): 53 to 56 s each on 16 vCPUs (AMD EPYC).", "HSE06-D3(BJ) single point in our DFT code, with a search for lower electronic states (144 atoms): 14 s on one H200.", "ωB97M-V single point in our DFT code, with a search for lower electronic states (144 atoms): 31 s on one H200.", "HSE06-D3(BJ) single point in our DFT code, with a search for lower electronic states (159 atoms): 875 s on 16 vCPUs (Intel Xeon).", "ωB97M-V single point in our DFT code, with a search for lower electronic states (159 atoms): 4,075 s on 16 vCPUs (Intel Xeon).", "search for a molecule's low forms with the learned potential OrbMol-v2 (15 atoms): 82 s on 8 vCPUs (AMD EPYC).", "r²SCAN+rVV10 relaxation of a molecule in our DFT code, with the learned potential OrbMol-v2 choosing the steps (15 atoms): 27 s on 16 vCPUs (AMD EPYC).", "r²SCAN+rVV10 single point of a molecule in our DFT code, with a search for lower electronic states (15 atoms): 29 s on 16 vCPUs (AMD EPYC).", "rev-vdW-DF2 single point of a molecule in our DFT code, with a search for lower electronic states (15 atoms): 20 s on 16 vCPUs (AMD EPYC).", "RPBE single point of a molecule in our DFT code, with a search for lower electronic states (15 atoms): 13 s on 16 vCPUs (AMD EPYC).", "HSE06-D3(BJ) single point of a molecule in our DFT code, with a search for lower electronic states (15 atoms): 19 s on one H200.", "ωB97M-V single point of a molecule in our DFT code, with a search for lower electronic states (15 atoms): 22 s on one H200."]}